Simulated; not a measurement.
{"formula": "BaCu2S2", "space_group": "I4/mmm", "property": "quasiparticle band gap", "method": {"name": "G₀W₀ from r²SCAN with the DFT code's correction for the incomplete basis, without phonons or spin–orbit coupling, but for the values that name the coupling", "program": "The DFT code, with the basis correction from", "known_error": "In our tests on 40 compounds of Cu, G₀W₀ from r²SCAN with the basis correction and the self-energy's diagonal alone missed 26 measured band gaps by 0.3 eV on average (by 14% in the median) and by 0.8 at worst, and was too wide in 6 and too narrow in 20. It lay from 0.19 eV below to 0.78 eV above the 14 measured optical gaps, which excitons can lower, and differed from them by 7% in the median. Spin–orbit coupling was included in those tests."}, "notes": ["For the gap with spin–orbit coupling, each band edge is moved as the coupling moves it in r²SCAN.", "Coordinates of k are in the reciprocal axes of the conventional cell.", "The remaining notes are on the crystal's structure and ground state.", "A real form can lie above another if it is made at high pressure or temperature. DFT can also misrank two forms, as r²SCAN puts rutile above anatase, and hcp Co above bcc."], "caution": "Some of these results are doubtful; see the notes after them.", "structure": {"cell": {"a": 3.888, "c": 12.639}, "sites": [["Ba", "2a", 0, 0, 0], ["Cu", "4d", 0, 0.5, 0.25], ["S", "4e", 0, 0, 0.3599]], "relaxed_in": "r²SCAN", "starting_structure": "a calculated one from the Materials Project"}, "values": {"band_gap_eV": 1.59, "gap_type": "direct, or nearly so", "valence_top_at": "Γ", "conduction_bottom_at": "Γ", "least_direct_gap_eV": 1.59, "numerical_error_eV": 0.27, "quasiparticle_weight_at_valence_top": 0.71, "quasiparticle_weight_at_conduction_bottom": 0.79, "gap_between_the_same_states_in_r²SCAN_eV": 0.73, "gap_between_the_same_states_with_bare_exchange_eV": 9.5, "band_gap_with_spin_orbit_eV": 1.59, "least_direct_gap_with_spin_orbit_eV": 1.59}, "measured": ["Measured on BaCu2S2 (phase not stated): band gap 2.3 eV.", "Measured on BaCu2S2 (α, Pnma): band gap 2.3 eV."], "ground_state": {"method": "r²SCAN", "program": "dft", "energy_above_hull_meV_per_atom": 19, "band_gap_eV": 0.74, "magnetic_order": "none"}, "notes_on_the_results": {"notes": ["Other k-points, in another valley or along a flat band, lie so near an edge in energy that whether the gap is direct is too close to tell. Taken at face value, the valence band is 0.04 eV lower at a point near k = (0.1, 0.1, 1) than at Γ.", "On 144 k-points, with the screening and the empty bands cut off at 100 eV, G₀W₀'s gap is an unconverged 0.90 eV between the final edge states. Extrapolating the mesh, from 72 and 144 points, changes that by +0.03 eV. The DFT code's own correction for the incomplete basis, taken from two further runs on that finer mesh, one without it and one with it and with the program's own choice of bands and screening cutoff, changes it by +0.67 eV. The numerical error is about ±0.27 eV, mostly from the basis. The basis's share of that error isn't measured for this crystal, but is taken as 40% of the correction, and at least 0.25 eV.", "The compact d levels of Cu converge very slowly with the basis in GW, so where they form a band edge, the gap rests on the DFT code's correction for that basis, and may be off by a few tenths of an eV.", "Spin–orbit coupling changes r²SCAN's gap by under 0.02 eV.", "As is usual, this G₀W₀ takes only the self-energy's diagonal, and linearises the quasiparticle equation. The weights Z are from the runs without the basis correction.", "The DFT code gives the quasiparticle levels and their correction for the basis, and our own scripts extrapolate them in k-points and interpolate them onto a denser mesh of k-points.", "The remaining notes are on the crystal's structure and ground state.", "The crystal lies 19 meV per atom above another structure of this formula, one from our own calculations in space group P2_1/c.", "Another structure of this formula, a measured one (COD 1521193) in space group Pnma, lies 9 meV per atom below the crystal."]}, "run_times": {"this_property": ["G₀W₀@r²SCAN quasiparticle energies with their ground state, 2 runs (5 atoms, 247 bands, 100 eV screening cutoff): 11 s (72 k-points) and 20 s (144 k-points) on 4 vCPUs (AMD EPYC).", "r²SCAN single point with band energies (5 atoms, 243 k-points, bands at 20 k-points): 6 s on 4 vCPUs (AMD EPYC).", "G₀W₀@r²SCAN quasiparticle energies without the basis correction, with their ground state (5 atoms, 144 k-points, 247 bands, 100 eV screening cutoff): 30 s on 4 vCPUs (Intel Xeon).", "G₀W₀@r²SCAN quasiparticle energies with the basis correction, with their ground state (5 atoms, 144 k-points, 165 bands, 100 eV screening cutoff): 29 s on 4 vCPUs (Intel Xeon).", "r²SCAN+SOC single point with band energies (5 atoms, 147 k-points, with a search for the band edges over many further k-points): 9 s on 16 vCPUs (AMD EPYC).", "Together these used 8.8 vCPU-minutes."]}}